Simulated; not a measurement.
{"formula": "C7H6OS", "space_group": "P-1", "property": "Bader charges", "method": {"name": "r²SCAN+rVV10, with Bader's analysis of the density", "program": "our DFT code", "known_error": "In our tests on over 100 crystals, our DFT code's and VASP's mean charges of an element differed by 0.01 e in the median, and by about 0.3 e at most, in perchlorates, where our DFT code's match a calculation with all the electrons."}, "notes": ["Sites are numbered by element in the order of the structure's list, and are given only where an element's atoms differ by 0.05 e or more.", "A Bader charge is not an oxidation state: in a salt it's usually smaller, and in an alloy it also counts how the atoms share the space.", "Our own script averages the atoms' charges, and gives any maximum of the density on a bond between two like atoms of a non-metal or metalloid to those atoms.", "The remaining notes are on the crystal's structure and ground state.", "In a crystal of molecules, the gap in r²SCAN+rVV10 was typically 35 to 45% narrower than by G₀W₀ in our tests."], "values": {"mean_charges_e": {"C": 0.06, "H": 0.08, "O": -1.23, "S": 0.3}, "charges_of_unlike_sites_e": {"C1": 1.04, "C2": 1.06, "C3": -0.28, "C4": -0.28, "C5": -0.29, "C6": -0.05, "C7": -0.05, "C8": -0.27, "C9": 0.0, "C10": -0.01, "C11": 0.01, "C12": 0.01, "C13": 0.0, "C14": 0.01, "H1": 0.06, "H2": 0.15, "H3": 0.05, "H4": 0.05, "H5": 0.07, "H6": 0.14, "H7": 0.1, "H8": 0.07, "H9": 0.05, "H10": 0.09, "H11": 0.08, "H12": 0.03}, "mean_basin_volumes_Å3": {"C": 9.6, "H": 6.0, "O": 18.1, "S": 25.4}}, "structure": {"cell": {"a": 6.597, "b": 7.314, "c": 13.068, "alpha": 82.86, "beta": 85.82, "gamma": 70.69}, "sites": [["C", "2i", 0.0287, 0.0673, 0.1617], ["C", "2i", 0.0682, 0.3864, 0.357], ["C", "2i", 0.1145, 0.4572, 0.2524], ["C", "2i", 0.1324, 0.9585, 0.2542], ["C", "2i", 0.1959, 0.5907, 0.0794], ["C", "2i", 0.2096, 0.0738, 0.0828], ["C", "2i", 0.286, 0.2874, 0.4059], ["C", "2i", 0.3115, 0.7705, 0.4085], ["C", "2i", 0.3325, 0.4113, 0.2313], ["C", "2i", 0.3537, 0.8952, 0.2412], ["C", "2i", 0.3799, 0.4874, 0.1313], ["C", "2i", 0.4229, 0.9565, 0.1345], ["C", "2i", 0.458, 0.7872, 0.3304], ["C", "2i", 0.4596, 0.2955, 0.3215], ["H", "2i", 0.1869, 0.0152, 0.013], ["H", "2i", 0.1828, 0.6684, 0.0026], ["H", "2i", 0.1974, 0.2264, 0.0611], ["H", "2i", 0.2979, 0.1391, 0.4382], ["H", "2i", 0.2884, 0.3679, 0.4707], ["H", "2i", 0.3405, 0.696, 0.4853], ["H", "2i", 0.3702, 0.2794, 0.6615], ["H", "2i", 0.4274, 0.6363, 0.6569], ["H", "2i", 0.4428, 0.8495, 0.698], ["H", "2i", 0.4595, 0.5312, 0.9006], ["H", "2i", 0.4686, 0.9585, 0.8644], ["H", "2i", 0.5107, 0.8291, 0.0945], ["O", "2i", 0.1068, 0.5961, 0.5996], ["O", "2i", 0.1636, 0.8585, 0.8543], ["S", "2i", 0.0492, 0.8846, 0.375], ["S", "2i", 0.0346, 0.4059, 0.849]], "relaxed_in": "r²SCAN+rVV10", "starting_structure": "a measured one from the Crystallography Open Database"}, "ground_state": {"method": "r²SCAN+rVV10", "program": "our DFT code", "energy_above_hull_meV_per_atom": 191, "magnetic_order": "none"}, "run_times": {"this_property": ["Our DFT code, r²SCAN+rVV10 single point with Bader charges (60 atoms, 80 k-points): 41 s on 16 vCPUs (Intel Xeon)."]}}